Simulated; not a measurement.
{"material": "amorphous Y₂Zn₂O₅ on 4H-SiC", "family": "amorphous insulators on GaN and silicon carbide", "design": {"channel": "4H-SiC", "host": "Y", "guest": "Zn", "share": 0.5, "nitrogen": 0}, "what": "one periodic stack of amorphous Y₂Zn₂O₅ and 4H-SiC(0001), with two interfaces", "formula": "Y24Zn24C120H24O72Si120", "method": "Quenched from the melt with the learned potential PET-MAD, and partly relaxed in r²SCAN with the channel's inner planes held. The barriers use this stack's line-up, HSE06 edges for the channel, and dielectric-dependent PBE0 edges for the vibrating glass. The channel is two mirrored halves, whose backs are capped with hydrogen and face each other across a gap.", "check_against_measurements": {"summary": "Barriers for holes were compared with 18 photoemission values from three groups, mostly of simple oxides on GaN. A change of insulator within one group's values was 0.63 eV off, against 1.03 eV for predicting no change, but among the metal oxides alone it was hardly better than predicting no change. Barriers for electrons failed the same check (1.6 eV off, no better than no change), and oxynitrides, the interface's own dipole and the other properties are unchecked.", "properties": {"barrier for holes": {"bar": "missed, with an error in a change of 0.63 eV, where 0.5 was allowed and predicting no change gives 1.03", "least_change_taken_as_resolved": "0.65 eV"}}, "failed": {"barrier for electrons": "an error in a change of 1.63 eV, against a bar of 0.50 and 1.60 for predicting no change"}}, "known_limit": "Against 12 measured cases on GaN and SiC, ten of this method's conduction edges were within about 0.8 eV, as often high as low. MgO's was about 3 eV too low, and that of an oxide of Al and Ti 1.5 eV too high. So a change in the barrier for electrons between insulators was no better than predicting none.", "caveats": ["By our own rule, a cell is partly crystallised if its cations' strongest Bragg peak is over half a perfect crystal's. Glassy ones have 0.15 to 0.4 of it, and some lie between.", "The hybrid's gaps of these glasses can miss those of real films by about 2 eV either way. Silica's is 9.9 eV against a measured 8.9 (Afanas'ev and Stesmans, 2000), and MgO's barriers on GaN are 2.3 eV for holes and 0.1 for electrons, against a measured 1.2 and 2.8 (Supardan and colleagues, 2019)."], "quench_ps": 13.8, "partly_crystallised": false, "strongest_bragg_peak_of_the_cations": 0.271, "barriers_ev": {"electrons": -0.446, "holes": 1.845}, "r2scan_gap_at_one_k_point_ev": 2.029, "largest_force_left_ev_angstrom": 0.091, "structure_from_learned_potential": {"lattice_angstrom": [[9.228, 5.328, 0.0], [-9.228, 5.328, 0.0], [0.0, 0.0, 46.837]], "sites_fractional": [["Si", 0.998, 0.5026, 0.5843], ["Si", 0.1684, 0.8396, 0.5854], ["Si", 0.0003, 0.0052, 0.5846], ["Si", 0.1638, 0.3378, 0.5859], ["Si", 0.3345, 0.6708, 0.5861], ["Si", 0.3339, 0.1734, 0.5847], ["Si", 0.5016, 0.5009, 0.5861], ["Si", 0.6648, 0.8342, 0.5849], ["Si", 0.5023, 0.0026, 0.5841], ["Si", 0.6628, 0.3341, 0.5845], ["Si", 0.8339, 0.6694, 0.5858], ["Si", 0.8323, 0.1706, 0.5844], ["C", 0.1674, 0.6712, 0.5725], ["C", 0.3341, 0.0039, 0.5722], ["C", 0.1656, 0.1713, 0.5718], ["C", 0.3338, 0.5034, 0.5729], ["C", 0.4992, 0.8342, 0.5714], ["C", 0.4993, 0.3362, 0.5708], ["C", 0.6677, 0.6688, 0.5723], ["C", 0.8322, 0.0024, 0.5718], ["C", 0.6665, 0.1693, 0.5711], ["C", 0.8316, 0.5025, 0.5718], ["C", 0.0009, 0.8367, 0.5724], ["C", 0.9987, 0.3364, 0.5713], ["Si", 0.1671, 0.6676, 0.5316], ["Si", 0.3333, 0.0005, 0.5314], ["Si", 0.1665, 0.1678, 0.5314], ["Si", 0.3335, 0.5006, 0.532], ["Si", 0.4996, 0.833, 0.5312], ["Si", 0.4998, 0.334, 0.5311], ["Si", 0.6667, 0.6667, 0.5317], ["Si", 0.8331, 0.0004, 0.5313], ["Si", 0.6667, 0.1671, 0.531], ["Si", 0.8327, 0.5004, 0.5314], ["Si", 0.0001, 0.8337, 0.5315], ["Si", 0.9998, 0.3337, 0.5312], ["C", 0.1667, 0.5, 0.518], ["C", 0.3333, 0.8333, 0.518], ["C", 0.1667, 1.0, 0.518], ["C", 0.3333, 0.3333, 0.518], ["C", 0.5, 0.6667, 0.518], ["C", 0.5, 0.1667, 0.518], ["C", 0.6667, 0.5, 0.518], ["C", 0.8333, 0.8333, 0.518], ["C", 0.6667, 1.0, 0.518], ["C", 0.8333, 0.3333, 0.518], ["C", 0.0, 0.6667, 0.518], ["C", 0.0, 0.1667, 0.518], ["Si", 0.1667, 0.5, 0.4776], ["Si", 0.3333, 0.8333, 0.4776], ["Si", 0.1667, 1.0, 0.4776], ["Si", 0.3333, 0.3333, 0.4776], ["Si", 0.5, 0.6667, 0.4776], ["Si", 0.5, 0.1667, 0.4776], ["Si", 0.6667, 0.5, 0.4776], ["Si", 0.8333, 0.8333, 0.4776], ["Si", 0.6667, 1.0, 0.4776], ["Si", 0.8333, 0.3333, 0.4776], ["Si", 0.0, 0.6667, 0.4776], ["Si", 0.0, 0.1667, 0.4776], ["C", 0.1667, 0.6667, 0.4641], ["C", 0.3333, 0.0, 0.4641], ["C", 0.1667, 0.1667, 0.4641], ["C", 0.3333, 0.5, 0.4641], ["C", 0.5, 0.8333, 0.4641], ["C", 0.5, 0.3333, 0.4641], ["C", 0.6667, 0.6667, 0.4641], ["C", 0.8333, 0.0, 0.4641], ["C", 0.6667, 0.1667, 0.4641], ["C", 0.8333, 0.5, 0.4641], ["C", 0.0, 0.8333, 0.4641], ["C", 0.0, 0.3333, 0.4641], ["Si", 0.1667, 0.6667, 0.4238], ["Si", 0.3333, 0.0, 0.4238], ["Si", 0.1667, 0.1667, 0.4238], ["Si", 0.3333, 0.5, 0.4238], ["Si", 0.5, 0.8333, 0.4238], ["Si", 0.5, 0.3333, 0.4238], ["Si", 0.6667, 0.6667, 0.4238], ["Si", 0.8333, 0.0, 0.4238], ["Si", 0.6667, 0.1667, 0.4238], ["Si", 0.8333, 0.5, 0.4238], ["Si", 0.0, 0.8333, 0.4238], ["Si", 0.0, 0.3333, 0.4238], ["C", 1.0, 0.5, 0.4105], ["C", 0.1667, 0.8333, 0.4105], ["C", 0.0, 0.0, 0.4105], ["C", 0.1667, 0.3333, 0.4105], ["C", 0.3333, 0.6667, 0.4105], ["C", 0.3333, 0.1667, 0.4105], ["C", 0.5, 0.5, 0.4105], ["C", 0.6667, 0.8333, 0.4105], ["C", 0.5, 1.0, 0.4105], ["C", 0.6667, 0.3333, 0.4105], ["C", 0.8333, 0.6667, 0.4105], ["C", 0.8333, 0.1667, 0.4105], ["Si", 1.0, 0.5, 0.3701], ["Si", 0.1667, 0.8333, 0.3701], ["Si", 0.0, 0.0, 0.3701], ["Si", 0.1667, 0.3333, 0.3701], ["Si", 0.3333, 0.6667, 0.3701], ["Si", 0.3333, 0.1667, 0.3701], ["Si", 0.5, 0.5, 0.3701], ["Si", 0.6667, 0.8333, 0.3701], ["Si", 0.5, 1.0, 0.3701], ["Si", 0.6667, 0.3333, 0.3701], ["Si", 0.8333, 0.6667, 0.3701], ["Si", 0.8333, 0.1667, 0.3701], ["C", 0.1667, 0.6667, 0.3566], ["C", 0.3333, 0.0, 0.3566], ["C", 0.1667, 0.1667, 0.3566], ["C", 0.3333, 0.5, 0.3566], ["C", 0.5, 0.8333, 0.3566], ["C", 0.5, 0.3333, 0.3566], ["C", 0.6667, 0.6667, 0.3566], ["C", 0.8333, 0.0, 0.3566], ["C", 0.6667, 0.1667, 0.3566], ["C", 0.8333, 0.5, 0.3566], ["C", 0.0, 0.8333, 0.3566], ["C", 0.0, 0.3333, 0.3566], ["H", 0.1667, 0.6667, 0.3338], ["H", 0.3333, 0.0, 0.3338], ["H", 0.1667, 0.1667, 0.3338], ["H", 0.3333, 0.5, 0.3338], ["H", 0.5, 0.8333, 0.3338], ["H", 0.5, 0.3333, 0.3338], ["H", 0.6667, 0.6667, 0.3338], ["H", 0.8333, 0.0, 0.3338], ["H", 0.6667, 0.1667, 0.3338], ["H", 0.8333, 0.5, 0.3338], ["H", 0.0, 0.8333, 0.3338], ["H", 0.0, 0.3333, 0.3338], ["Si", 0.0033, 0.502, 0.9976], ["Si", 0.1683, 0.8377, 0.9984], ["Si", 0.0016, 0.0045, 0.0011], ["Si", 0.1694, 0.3395, 0.002], ["Si", 0.3359, 0.6747, 0.9999], ["Si", 0.3381, 0.1701, 0.0019], ["Si", 0.5025, 0.505, 0.9991], ["Si", 0.6675, 0.8349, 0.9998], ["Si", 0.5009, 0.0065, 0.999], ["Si", 0.6725, 0.3387, 0.9995], ["Si", 0.8383, 0.6713, 0.9993], ["Si", 0.8341, 0.1687, 0.9994], ["C", 0.1669, 0.6699, 0.0124], ["C", 0.3339, 0.0016, 0.0135], ["C", 0.1701, 0.1715, 0.0141], ["C", 0.3372, 0.5065, 0.0133], ["C", 0.5026, 0.8393, 0.0131], ["C", 0.5046, 0.3391, 0.0131], ["C", 0.6694, 0.6687, 0.0128], ["C", 0.8336, 0.0022, 0.0134], ["C", 0.6686, 0.1705, 0.0131], ["C", 0.8384, 0.5045, 0.0126], ["C", 0.0025, 0.8371, 0.0132], ["C", 0.0007, 0.3359, 0.0132], ["Si", 0.1662, 0.6671, 0.0531], ["Si", 0.3333, 0.9995, 0.0537], ["Si", 0.1671, 0.1673, 0.0542], ["Si", 0.3344, 0.5015, 0.0538], ["Si", 0.5004, 0.8346, 0.0535], ["Si", 0.5013, 0.3348, 0.0537], ["Si", 0.6671, 0.6668, 0.0535], ["Si", 0.8329, 0.0003, 0.0537], ["Si", 0.6669, 0.1672, 0.0534], ["Si", 0.8346, 0.5008, 0.0532], ["Si", 0.0004, 0.8335, 0.0536], ["Si", 0.9996, 0.334, 0.0536], ["C", 0.1667, 0.5, 0.0671], ["C", 0.3333, 0.8333, 0.0671], ["C", 0.1667, 1.0, 0.0671], ["C", 0.3333, 0.3333, 0.0671], ["C", 0.5, 0.6667, 0.0671], ["C", 0.5, 0.1667, 0.0671], ["C", 0.6667, 0.5, 0.0671], ["C", 0.8333, 0.8333, 0.0671], ["C", 0.6667, 1.0, 0.0671], ["C", 0.8333, 0.3333, 0.0671], ["C", 0.0, 0.6667, 0.0671], ["C", 0.0, 0.1667, 0.0671], ["Si", 0.1667, 0.5, 0.1075], ["Si", 0.3333, 0.8333, 0.1075], ["Si", 0.1667, 1.0, 0.1075], ["Si", 0.3333, 0.3333, 0.1075], ["Si", 0.5, 0.6667, 0.1075], ["Si", 0.5, 0.1667, 0.1075], ["Si", 0.6667, 0.5, 0.1075], ["Si", 0.8333, 0.8333, 0.1075], ["Si", 0.6667, 1.0, 0.1075], ["Si", 0.8333, 0.3333, 0.1075], ["Si", 0.0, 0.6667, 0.1075], ["Si", 0.0, 0.1667, 0.1075], ["C", 0.1667, 0.6667, 0.121], ["C", 0.3333, 0.0, 0.121], ["C", 0.1667, 0.1667, 0.121], ["C", 0.3333, 0.5, 0.121], ["C", 0.5, 0.8333, 0.121], ["C", 0.5, 0.3333, 0.121], ["C", 0.6667, 0.6667, 0.121], ["C", 0.8333, 0.0, 0.121], ["C", 0.6667, 0.1667, 0.121], ["C", 0.8333, 0.5, 0.121], ["C", 0.0, 0.8333, 0.121], ["C", 0.0, 0.3333, 0.121], ["Si", 0.1667, 0.6667, 0.1613], ["Si", 0.3333, 0.0, 0.1613], ["Si", 0.1667, 0.1667, 0.1613], ["Si", 0.3333, 0.5, 0.1613], ["Si", 0.5, 0.8333, 0.1613], ["Si", 0.5, 0.3333, 0.1613], ["Si", 0.6667, 0.6667, 0.1613], ["Si", 0.8333, 0.0, 0.1613], ["Si", 0.6667, 0.1667, 0.1613], ["Si", 0.8333, 0.5, 0.1613], ["Si", 0.0, 0.8333, 0.1613], ["Si", 0.0, 0.3333, 0.1613], ["C", 1.0, 0.5, 0.1746], ["C", 0.1667, 0.8333, 0.1746], ["C", 0.0, 0.0, 0.1746], ["C", 0.1667, 0.3333, 0.1746], ["C", 0.3333, 0.6667, 0.1746], ["C", 0.3333, 0.1667, 0.1746], ["C", 0.5, 0.5, 0.1746], ["C", 0.6667, 0.8333, 0.1746], ["C", 0.5, 1.0, 0.1746], ["C", 0.6667, 0.3333, 0.1746], ["C", 0.8333, 0.6667, 0.1746], ["C", 0.8333, 0.1667, 0.1746], ["Si", 1.0, 0.5, 0.215], ["Si", 0.1667, 0.8333, 0.215], ["Si", 0.0, 0.0, 0.215], ["Si", 0.1667, 0.3333, 0.215], ["Si", 0.3333, 0.6667, 0.215], ["Si", 0.3333, 0.1667, 0.215], ["Si", 0.5, 0.5, 0.215], ["Si", 0.6667, 0.8333, 0.215], ["Si", 0.5, 1.0, 0.215], ["Si", 0.6667, 0.3333, 0.215], ["Si", 0.8333, 0.6667, 0.215], ["Si", 0.8333, 0.1667, 0.215], ["C", 0.1667, 0.6667, 0.2285], ["C", 0.3333, 0.0, 0.2285], ["C", 0.1667, 0.1667, 0.2285], ["C", 0.3333, 0.5, 0.2285], ["C", 0.5, 0.8333, 0.2285], ["C", 0.5, 0.3333, 0.2285], ["C", 0.6667, 0.6667, 0.2285], ["C", 0.8333, 0.0, 0.2285], ["C", 0.6667, 0.1667, 0.2285], ["C", 0.8333, 0.5, 0.2285], ["C", 0.0, 0.8333, 0.2285], ["C", 0.0, 0.3333, 0.2285], ["H", 0.1667, 0.6667, 0.2513], ["H", 0.3333, 0.0, 0.2513], ["H", 0.1667, 0.1667, 0.2513], ["H", 0.3333, 0.5, 0.2513], ["H", 0.5, 0.8333, 0.2513], ["H", 0.5, 0.3333, 0.2513], ["H", 0.6667, 0.6667, 0.2513], ["H", 0.8333, 0.0, 0.2513], ["H", 0.6667, 0.1667, 0.2513], ["H", 0.8333, 0.5, 0.2513], ["H", 0.0, 0.8333, 0.2513], ["H", 0.0, 0.3333, 0.2513], ["O", 0.2266, 0.9634, 0.7186], ["Y", 0.0377, 0.7304, 0.7041], ["O", 0.589, 0.7733, 0.72], ["Y", 0.2343, 0.1715, 0.8743], ["O", 0.221, 0.7111, 0.8735], ["O", 0.454, 0.0121, 0.6707], ["Zn", 0.4159, 0.1194, 0.7008], ["O", 0.1291, 0.4166, 0.7805], ["O", 0.7699, 0.3316, 0.6681], ["O", 0.4636, 0.2245, 0.8659], ["O", 0.3366, 0.6852, 0.6217], ["O", 0.8117, 0.806, 0.9137], ["O", 0.4832, 0.4822, 0.7596], ["O", 0.5995, 0.1375, 0.9084], ["Y", 0.4396, 0.9966, 0.8753], ["O", 0.9074, 0.382, 0.9033], ["O", 0.9283, 0.3667, 0.726], ["Zn", 0.6308, 0.1701, 0.6458], ["O", 0.5083, 0.4936, 0.6206], ["Y", 0.5102, 0.8506, 0.6515], ["O", 0.6635, 0.828, 0.965], ["O", 0.6831, 0.0529, 0.8548], ["O", 0.3454, 0.9635, 0.8304], ["O", 0.8464, 0.5639, 0.8622], ["O", 0.2236, 0.5212, 0.9135], ["Zn", 0.8747, 0.9193, 0.7669], ["Y", 0.8678, 0.4552, 0.8245], ["O", 0.2339, 0.2068, 0.8242], ["O", 0.6285, 0.4332, 0.8187], ["Zn", 0.7659, 0.372, 0.7092], ["O", 0.8318, 0.1723, 0.6198], ["O", 0.833, 0.1647, 0.9645], ["Y", 0.9725, 0.3434, 0.6512], ["Zn", 0.7739, 0.1148, 0.8197], ["O", 0.7288, 0.9988, 0.6705], ["O", 0.3323, 0.1813, 0.6192], ["Zn", 0.9896, 0.8439, 0.6416], ["O", 0.6204, 0.6986, 0.8652], ["O", 0.8362, 0.0875, 0.9065], ["Y", 0.5093, 0.2365, 0.9335], ["O", 0.3467, 0.6333, 0.8283], ["O", 0.6553, 0.3299, 0.6191], ["O", 0.5089, 0.0028, 0.6191], ["O", 0.6291, 0.4551, 0.9139], ["Zn", 0.3181, 0.0355, 0.6451], ["O", 0.4999, 0.5128, 0.9632], ["Zn", 0.0482, 0.0332, 0.8164], ["Y", 0.1117, 0.1016, 0.7042], ["Y", 0.6093, 0.4868, 0.8679], ["O", 0.5185, 0.5034, 0.6771], ["O", 0.8402, 0.6724, 0.6214], ["Y", 0.0294, 0.891, 0.9312], ["O", 0.3419, 0.7912, 0.773], ["O", 0.2293, 0.2345, 0.7398], ["O", 0.8937, 0.0619, 0.7978], ["O", 0.0126, 0.0175, 0.9665], ["O", 0.3361, 0.68, 0.9651], ["O", 0.0279, 0.7032, 0.9117], ["Y", 0.9238, 0.2397, 0.7629], ["Zn", 0.192, 0.1846, 0.951], ["Zn", 0.4432, 0.753, 0.7445], ["O", 0.4998, 0.018, 0.9642], ["Zn", 0.0757, 0.5035, 0.8801], ["Y", 0.6943, 0.4985, 0.6521], ["O", 0.9948, 0.003, 0.6199], ["Zn", 0.161, 0.6694, 0.6391], ["Zn", 0.7738, 0.2048, 0.8841], ["O", 0.1026, 0.5967, 0.6768], ["O", 0.0111, 0.9596, 0.8568], ["Zn", 0.3146, 0.7821, 0.8164], ["O", 0.1745, 0.3445, 0.9665], ["O", 0.1682, 0.8459, 0.6222], ["Y", 0.6472, 0.9853, 0.9363], ["Y", 0.6135, 0.573, 0.7185], ["O", 0.8442, 0.6772, 0.9639], ["Zn", 0.4278, 0.276, 0.7484], ["Y", 0.8475, 0.5133, 0.9316], ["Y", 0.0017, 0.2843, 0.9313], ["O", 0.0402, 0.6724, 0.8146], ["O", 0.1545, 0.3426, 0.6208], ["Y", 0.054, 0.7672, 0.8631], ["O", 0.0127, 0.3844, 0.8454], ["O", 0.9902, 0.883, 0.6806], ["Y", 0.2467, 0.9352, 0.7633], ["O", 0.7755, 0.7058, 0.7674], ["O", 0.0582, 0.933, 0.7827], ["Zn", 0.277, 0.4207, 0.7529], ["O", 0.6791, 0.3457, 0.9645], ["O", 0.344, 0.1733, 0.9667], ["O", 0.4693, 0.8371, 0.9056], ["O", 0.7905, 0.2653, 0.7951], ["Zn", 0.1518, 0.5974, 0.7636], ["O", 0.8029, 0.5795, 0.6979], ["O", 0.248, 0.984, 0.899], ["Zn", 0.6779, 0.674, 0.9425], ["Y", 0.2067, 0.4055, 0.8251], ["Zn", 0.7487, 0.9525, 0.7079], ["Y", 0.2454, 0.7447, 0.928], ["Zn", 0.3365, 0.5183, 0.9457], ["O", 0.001, 0.5064, 0.6193], ["Y", 0.323, 0.3517, 0.6513], ["O", 0.1294, 0.1747, 0.9138], ["O", 0.4254, 0.1414, 0.7743], ["Zn", 0.835, 0.0014, 0.6381], ["Zn", 0.6277, 0.5512, 0.7892], ["Zn", 0.1155, 0.4569, 0.7054], ["O", 0.2683, 0.5731, 0.7313], ["Y", 0.7957, 0.9119, 0.8758], ["O", 0.343, 0.4164, 0.866], ["O", 0.2923, 0.1618, 0.6745], ["O", 0.6605, 0.8389, 0.6199], ["O", 0.0026, 0.4928, 0.9625], ["Y", 0.4379, 0.2, 0.8177], ["O", 0.0551, 0.6958, 0.7498], ["O", 0.9003, 0.0464, 0.7343], ["O", 0.5615, 0.3046, 0.7173], ["Y", 0.3984, 0.6428, 0.8747], ["O", 0.1667, 0.841, 0.9634], ["O", 0.1196, 0.3075, 0.6806], ["Zn", 0.9517, 0.7169, 0.783]]}, "structure_after_r2scan": {"lattice_angstrom": [[9.228, 5.328, 0.0], [-9.228, 5.328, 0.0], [0.0, 0.0, 46.837]], "sites_fractional": [["Si", 0.9963, 0.4988, 0.5843], ["Si", 0.1657, 0.834, 0.5851], ["Si", 0.9992, 0.0018, 0.5849], ["Si", 0.1643, 0.3347, 0.5859], ["Si", 0.3327, 0.6667, 0.5857], ["Si", 0.3332, 0.1686, 0.5847], ["Si", 0.4995, 0.4972, 0.5864], ["Si", 0.6634, 0.8307, 0.5847], ["Si", 0.5006, 0.9998, 0.5844], ["Si", 0.6627, 0.3331, 0.5836], ["Si", 0.8312, 0.6654, 0.5856], ["Si", 0.8322, 0.1664, 0.5841], ["C", 0.1656, 0.6671, 0.5722], ["C", 0.3327, 0.9996, 0.5722], ["C", 0.1653, 0.168, 0.572], ["C", 0.333, 0.5004, 0.5728], ["C", 0.4979, 0.8323, 0.5715], ["C", 0.4978, 0.333, 0.5707], ["C", 0.6653, 0.6652, 0.5722], ["C", 0.8316, 0.9992, 0.5716], ["C", 0.6658, 0.1664, 0.5713], ["C", 0.8314, 0.5003, 0.5714], ["C", 0.9992, 0.8337, 0.5724], ["C", 0.9982, 0.3331, 0.5715], ["Si", 0.1667, 0.6669, 0.5315], ["Si", 0.3331, 0.9998, 0.5315], ["Si", 0.1664, 0.1672, 0.5316], ["Si", 0.3335, 0.5, 0.532], ["Si", 0.4994, 0.8328, 0.5313], ["Si", 0.4994, 0.3335, 0.5311], ["Si", 0.6662, 0.6659, 0.5317], ["Si", 0.8331, 0.9998, 0.5313], ["Si", 0.6665, 0.1665, 0.5311], ["Si", 0.8328, 0.5002, 0.5312], ["Si", 0.9998, 0.8332, 0.5316], ["Si", 0.9998, 0.3331, 0.5313], ["C", 0.1667, 0.5, 0.518], ["C", 0.3333, 0.8333, 0.518], ["C", 0.1667, 1.0, 0.518], ["C", 0.3333, 0.3333, 0.518], ["C", 0.5, 0.6667, 0.518], ["C", 0.5, 0.1667, 0.518], ["C", 0.6667, 0.5, 0.518], ["C", 0.8333, 0.8333, 0.518], ["C", 0.6667, 1.0, 0.518], ["C", 0.8333, 0.3333, 0.518], ["C", 0.0, 0.6667, 0.518], ["C", 0.0, 0.1667, 0.518], ["Si", 0.1667, 0.5, 0.4776], ["Si", 0.3333, 0.8333, 0.4776], ["Si", 0.1667, 1.0, 0.4776], ["Si", 0.3333, 0.3333, 0.4776], ["Si", 0.5, 0.6667, 0.4776], ["Si", 0.5, 0.1667, 0.4776], ["Si", 0.6667, 0.5, 0.4776], ["Si", 0.8333, 0.8333, 0.4776], ["Si", 0.6667, 1.0, 0.4776], ["Si", 0.8333, 0.3333, 0.4776], ["Si", 0.0, 0.6667, 0.4776], ["Si", 0.0, 0.1667, 0.4776], ["C", 0.1667, 0.6667, 0.4641], ["C", 0.3333, 0.0, 0.4641], ["C", 0.1667, 0.1667, 0.4641], ["C", 0.3333, 0.5, 0.4641], ["C", 0.5, 0.8333, 0.4641], ["C", 0.5, 0.3333, 0.4641], ["C", 0.6667, 0.6667, 0.4641], ["C", 0.8333, 0.0, 0.4641], ["C", 0.6667, 0.1667, 0.4641], ["C", 0.8333, 0.5, 0.4641], ["C", 0.0, 0.8333, 0.4641], ["C", 0.0, 0.3333, 0.4641], ["Si", 0.1667, 0.6667, 0.4238], ["Si", 0.3333, 0.0, 0.4238], ["Si", 0.1667, 0.1667, 0.4238], ["Si", 0.3333, 0.5, 0.4238], ["Si", 0.5, 0.8333, 0.4238], ["Si", 0.5, 0.3333, 0.4238], ["Si", 0.6667, 0.6667, 0.4238], ["Si", 0.8333, 0.0, 0.4238], ["Si", 0.6667, 0.1667, 0.4238], ["Si", 0.8333, 0.5, 0.4238], ["Si", 0.0, 0.8333, 0.4238], ["Si", 0.0, 0.3333, 0.4238], ["C", 1.0, 0.5, 0.4105], ["C", 0.1667, 0.8333, 0.4105], ["C", 0.0, 0.0, 0.4105], ["C", 0.1667, 0.3333, 0.4105], ["C", 0.3333, 0.6667, 0.4105], ["C", 0.3333, 0.1667, 0.4105], ["C", 0.5, 0.5, 0.4105], ["C", 0.6667, 0.8333, 0.4105], ["C", 0.5, 1.0, 0.4105], ["C", 0.6667, 0.3333, 0.4105], ["C", 0.8333, 0.6667, 0.4105], ["C", 0.8333, 0.1667, 0.4105], ["Si", 1.0, 0.5, 0.3701], ["Si", 0.1667, 0.8333, 0.3701], ["Si", 0.0, 0.0, 0.3701], ["Si", 0.1667, 0.3333, 0.3701], ["Si", 0.3333, 0.6667, 0.3701], ["Si", 0.3333, 0.1667, 0.3701], ["Si", 0.5, 0.5, 0.3701], ["Si", 0.6667, 0.8333, 0.3701], ["Si", 0.5, 1.0, 0.3701], ["Si", 0.6667, 0.3333, 0.3701], ["Si", 0.8333, 0.6667, 0.3701], ["Si", 0.8333, 0.1667, 0.3701], ["C", 0.1667, 0.6667, 0.3566], ["C", 0.3333, 0.0, 0.3566], ["C", 0.1667, 0.1667, 0.3566], ["C", 0.3333, 0.5, 0.3566], ["C", 0.5, 0.8333, 0.3566], ["C", 0.5, 0.3333, 0.3566], ["C", 0.6667, 0.6667, 0.3566], ["C", 0.8333, 0.0, 0.3566], ["C", 0.6667, 0.1667, 0.3566], ["C", 0.8333, 0.5, 0.3566], ["C", 0.0, 0.8333, 0.3566], ["C", 0.0, 0.3333, 0.3566], ["H", 0.1667, 0.6667, 0.3338], ["H", 0.3333, 0.0, 0.3338], ["H", 0.1667, 0.1667, 0.3338], ["H", 0.3333, 0.5, 0.3338], ["H", 0.5, 0.8333, 0.3338], ["H", 0.5, 0.3333, 0.3338], ["H", 0.6667, 0.6667, 0.3338], ["H", 0.8333, 0.0, 0.3338], ["H", 0.6667, 0.1667, 0.3338], ["H", 0.8333, 0.5, 0.3338], ["H", 0.0, 0.8333, 0.3338], ["H", 0.0, 0.3333, 0.3338], ["Si", 0.0031, 0.4995, 0.9977], ["Si", 0.1671, 0.8332, 0.9984], ["Si", 0.9996, 0.9994, 0.0013], ["Si", 0.1661, 0.3326, 0.0019], ["Si", 0.3349, 0.6695, 0.0001], ["Si", 0.3367, 0.1664, 0.0024], ["Si", 0.501, 0.5003, 0.9997], ["Si", 0.6672, 0.831, 0.0007], ["Si", 0.5002, 0.0025, 0.9996], ["Si", 0.6703, 0.3337, 0.0004], ["Si", 0.8365, 0.6662, 0.9998], ["Si", 0.8312, 0.1636, 0.9992], ["C", 0.1669, 0.6668, 0.0125], ["C", 0.3328, 0.9979, 0.0136], ["C", 0.1683, 0.1668, 0.0142], ["C", 0.3345, 0.5009, 0.0132], ["C", 0.5014, 0.8352, 0.0132], ["C", 0.5031, 0.3353, 0.0135], ["C", 0.6682, 0.6646, 0.0133], ["C", 0.8329, 0.9991, 0.0136], ["C", 0.6675, 0.1666, 0.0135], ["C", 0.8372, 0.5004, 0.0128], ["C", 0.0013, 0.8329, 0.0132], ["C", 0.9987, 0.332, 0.0128], ["Si", 0.1662, 0.6666, 0.0531], ["Si", 0.333, 0.9988, 0.0537], ["Si", 0.1667, 0.1665, 0.0543], ["Si", 0.3337, 0.5004, 0.0537], ["Si", 0.5001, 0.834, 0.0535], ["Si", 0.501, 0.3342, 0.0539], ["Si", 0.6669, 0.6659, 0.0536], ["Si", 0.8329, 0.9999, 0.0538], ["Si", 0.6669, 0.1664, 0.0536], ["Si", 0.8345, 0.5001, 0.0533], ["Si", 0.0003, 0.8328, 0.0535], ["Si", 0.9991, 0.3332, 0.0534], ["C", 0.1667, 0.5, 0.0671], ["C", 0.3333, 0.8333, 0.0671], ["C", 0.1667, 1.0, 0.0671], ["C", 0.3333, 0.3333, 0.0671], ["C", 0.5, 0.6667, 0.0671], ["C", 0.5, 0.1667, 0.0671], ["C", 0.6667, 0.5, 0.0671], ["C", 0.8333, 0.8333, 0.0671], ["C", 0.6667, 1.0, 0.0671], ["C", 0.8333, 0.3333, 0.0671], ["C", 0.0, 0.6667, 0.0671], ["C", 0.0, 0.1667, 0.0671], ["Si", 0.1667, 0.5, 0.1075], ["Si", 0.3333, 0.8333, 0.1075], ["Si", 0.1667, 1.0, 0.1075], ["Si", 0.3333, 0.3333, 0.1075], ["Si", 0.5, 0.6667, 0.1075], ["Si", 0.5, 0.1667, 0.1075], ["Si", 0.6667, 0.5, 0.1075], ["Si", 0.8333, 0.8333, 0.1075], ["Si", 0.6667, 1.0, 0.1075], ["Si", 0.8333, 0.3333, 0.1075], ["Si", 0.0, 0.6667, 0.1075], ["Si", 0.0, 0.1667, 0.1075], ["C", 0.1667, 0.6667, 0.121], ["C", 0.3333, 0.0, 0.121], ["C", 0.1667, 0.1667, 0.121], ["C", 0.3333, 0.5, 0.121], ["C", 0.5, 0.8333, 0.121], ["C", 0.5, 0.3333, 0.121], ["C", 0.6667, 0.6667, 0.121], ["C", 0.8333, 0.0, 0.121], ["C", 0.6667, 0.1667, 0.121], ["C", 0.8333, 0.5, 0.121], ["C", 0.0, 0.8333, 0.121], ["C", 0.0, 0.3333, 0.121], ["Si", 0.1667, 0.6667, 0.1613], ["Si", 0.3333, 0.0, 0.1613], ["Si", 0.1667, 0.1667, 0.1613], ["Si", 0.3333, 0.5, 0.1613], ["Si", 0.5, 0.8333, 0.1613], ["Si", 0.5, 0.3333, 0.1613], ["Si", 0.6667, 0.6667, 0.1613], ["Si", 0.8333, 0.0, 0.1613], ["Si", 0.6667, 0.1667, 0.1613], ["Si", 0.8333, 0.5, 0.1613], ["Si", 0.0, 0.8333, 0.1613], ["Si", 0.0, 0.3333, 0.1613], ["C", 1.0, 0.5, 0.1746], ["C", 0.1667, 0.8333, 0.1746], ["C", 0.0, 0.0, 0.1746], ["C", 0.1667, 0.3333, 0.1746], ["C", 0.3333, 0.6667, 0.1746], ["C", 0.3333, 0.1667, 0.1746], ["C", 0.5, 0.5, 0.1746], ["C", 0.6667, 0.8333, 0.1746], ["C", 0.5, 1.0, 0.1746], ["C", 0.6667, 0.3333, 0.1746], ["C", 0.8333, 0.6667, 0.1746], ["C", 0.8333, 0.1667, 0.1746], ["Si", 1.0, 0.5, 0.215], ["Si", 0.1667, 0.8333, 0.215], ["Si", 0.0, 0.0, 0.215], ["Si", 0.1667, 0.3333, 0.215], ["Si", 0.3333, 0.6667, 0.215], ["Si", 0.3333, 0.1667, 0.215], ["Si", 0.5, 0.5, 0.215], ["Si", 0.6667, 0.8333, 0.215], ["Si", 0.5, 1.0, 0.215], ["Si", 0.6667, 0.3333, 0.215], ["Si", 0.8333, 0.6667, 0.215], ["Si", 0.8333, 0.1667, 0.215], ["C", 0.1667, 0.6667, 0.2285], ["C", 0.3333, 0.0, 0.2285], ["C", 0.1667, 0.1667, 0.2285], ["C", 0.3333, 0.5, 0.2285], ["C", 0.5, 0.8333, 0.2285], ["C", 0.5, 0.3333, 0.2285], ["C", 0.6667, 0.6667, 0.2285], ["C", 0.8333, 0.0, 0.2285], ["C", 0.6667, 0.1667, 0.2285], ["C", 0.8333, 0.5, 0.2285], ["C", 0.0, 0.8333, 0.2285], ["C", 0.0, 0.3333, 0.2285], ["H", 0.1667, 0.6667, 0.2513], ["H", 0.3333, 0.0, 0.2513], ["H", 0.1667, 0.1667, 0.2513], ["H", 0.3333, 0.5, 0.2513], ["H", 0.5, 0.8333, 0.2513], ["H", 0.5, 0.3333, 0.2513], ["H", 0.6667, 0.6667, 0.2513], ["H", 0.8333, 0.0, 0.2513], ["H", 0.6667, 0.1667, 0.2513], ["H", 0.8333, 0.5, 0.2513], ["H", 0.0, 0.8333, 0.2513], ["H", 0.0, 0.3333, 0.2513], ["O", 0.2052, 0.9301, 0.7188], ["Y", 0.0321, 0.7026, 0.7014], ["O", 0.5782, 0.7292, 0.7223], ["Y", 0.2185, 0.1311, 0.8743], ["O", 0.1956, 0.6649, 0.8742], ["O", 0.3976, 0.9365, 0.6724], ["Zn", 0.3989, 0.0764, 0.6997], ["O", 0.1091, 0.3589, 0.7815], ["O", 0.7684, 0.3098, 0.667], ["O", 0.4457, 0.1811, 0.8645], ["O", 0.3335, 0.678, 0.6212], ["O", 0.7985, 0.775, 0.9139], ["O", 0.4651, 0.4293, 0.7603], ["O", 0.5836, 0.1019, 0.9074], ["Y", 0.4234, 0.9568, 0.8755], ["O", 0.8891, 0.3495, 0.9046], ["O", 0.9104, 0.3195, 0.7265], ["Zn", 0.6559, 0.1711, 0.6392], ["O", 0.5024, 0.4855, 0.6209], ["Y", 0.5017, 0.8331, 0.6518], ["O", 0.6649, 0.8221, 0.966], ["O", 0.6628, 0.0093, 0.8549], ["O", 0.3182, 0.9127, 0.8312], ["O", 0.842, 0.534, 0.8591], ["O", 0.2098, 0.4859, 0.9146], ["Zn", 0.8588, 0.8669, 0.7668], ["Y", 0.8493, 0.4038, 0.8231], ["O", 0.2133, 0.1601, 0.8243], ["O", 0.6109, 0.3826, 0.8187], ["Zn", 0.7552, 0.3346, 0.7082], ["O", 0.83, 0.1636, 0.6199], ["O", 0.8243, 0.1533, 0.9642], ["Y", 0.9827, 0.339, 0.651], ["Zn", 0.7494, 0.0596, 0.8191], ["O", 0.7179, 0.9672, 0.6719], ["O", 0.3328, 0.1695, 0.6193], ["Zn", 0.9885, 0.8355, 0.6402], ["O", 0.5995, 0.6544, 0.8666], ["O", 0.8211, 0.0522, 0.9067], ["Y", 0.5056, 0.2047, 0.9353], ["O", 0.3228, 0.5865, 0.8297], ["O", 0.6581, 0.3306, 0.6182], ["O", 0.5064, 0.0015, 0.6201], ["O", 0.6169, 0.4116, 0.9121], ["Zn", 0.3211, 0.0178, 0.6439], ["O", 0.4989, 0.5064, 0.9638], ["Zn", 0.0274, 0.9848, 0.8163], ["Y", 0.0994, 0.0695, 0.7031], ["Y", 0.5931, 0.4441, 0.8671], ["O", 0.5115, 0.4716, 0.6777], ["O", 0.8345, 0.6644, 0.621], ["Y", 0.018, 0.8725, 0.9322], ["O", 0.3294, 0.7509, 0.7735], ["O", 0.2118, 0.1889, 0.7403], ["O", 0.8676, 0.0036, 0.7977], ["O", 0.0084, 0.0086, 0.9665], ["O", 0.3367, 0.6704, 0.9651], ["O", 0.0096, 0.6782, 0.9125], ["Y", 0.9056, 0.188, 0.7625], ["Zn", 0.1903, 0.1713, 0.9509], ["Zn", 0.4258, 0.7066, 0.7448], ["O", 0.5008, 0.0136, 0.9646], ["Zn", 0.0454, 0.4653, 0.8791], ["Y", 0.692, 0.4884, 0.6519], ["O", 0.9929, 0.9986, 0.6203], ["Zn", 0.159, 0.6601, 0.639], ["Zn", 0.7606, 0.169, 0.8839], ["O", 0.097, 0.5643, 0.6759], ["O", 0.9911, 0.9228, 0.8576], ["Zn", 0.3013, 0.7384, 0.8158], ["O", 0.1671, 0.3285, 0.9662], ["O", 0.1635, 0.8346, 0.6217], ["Y", 0.6302, 0.9581, 0.9362], ["Y", 0.6013, 0.5285, 0.7197], ["O", 0.8402, 0.6665, 0.9643], ["Zn", 0.4088, 0.2245, 0.7476], ["Y", 0.8324, 0.4897, 0.9326], ["Y", 0.9906, 0.2512, 0.9307], ["O", 0.0254, 0.5845, 0.8026], ["O", 0.1565, 0.3372, 0.6208], ["Y", 0.0421, 0.7401, 0.8668], ["O", 0.9862, 0.3309, 0.8469], ["O", 0.9733, 0.8525, 0.6796], ["Y", 0.225, 0.8857, 0.7625], ["O", 0.7552, 0.6507, 0.7656], ["O", 0.034, 0.8705, 0.7846], ["Zn", 0.2601, 0.3734, 0.7543], ["O", 0.6738, 0.3352, 0.9654], ["O", 0.3443, 0.1695, 0.9673], ["O", 0.4488, 0.7998, 0.9063], ["O", 0.7698, 0.2112, 0.7947], ["Zn", 0.1302, 0.5516, 0.7671], ["O", 0.7941, 0.5461, 0.6984], ["O", 0.2261, 0.9408, 0.8972], ["Zn", 0.672, 0.6653, 0.9446], ["Y", 0.1845, 0.3588, 0.826], ["Zn", 0.7356, 0.9048, 0.7079], ["Y", 0.219, 0.7039, 0.9293], ["Zn", 0.3301, 0.5014, 0.9469], ["O", 0.9973, 0.4996, 0.6192], ["Y", 0.3181, 0.3282, 0.6513], ["O", 0.1152, 0.1345, 0.9141], ["O", 0.406, 0.0901, 0.774], ["Zn", 0.8288, 0.9876, 0.6389], ["Zn", 0.612, 0.4986, 0.7888], ["Zn", 0.1018, 0.421, 0.7072], ["O", 0.25, 0.5276, 0.7342], ["Y", 0.7735, 0.8719, 0.8757], ["O", 0.325, 0.3731, 0.8662], ["O", 0.2842, 0.1339, 0.6741], ["O", 0.6577, 0.8335, 0.6195], ["O", 0.0064, 0.4967, 0.9625], ["Y", 0.4149, 0.1499, 0.8171], ["O", 0.0494, 0.6563, 0.7454], ["O", 0.8873, 0.9974, 0.7347], ["O", 0.5483, 0.2592, 0.7172], ["Y", 0.3757, 0.5975, 0.8762], ["O", 0.1638, 0.8318, 0.9632], ["O", 0.1123, 0.2804, 0.6805], ["Zn", 0.9301, 0.655, 0.7775]]}, "definitions": "The barrier for holes is the channel's valence edge less the insulator's, and that for electrons is the insulator's conduction edge less the channel's. By our own rule, the glass's valence edge passes over one filled level for every 20 anions, which in oxides usually puts it 0.2 to 0.7 eV under the highest, and with nitrogen can put it further. Its conduction edge passes over up to as many empty levels that are spread over fewer than ten atoms.", "run_times": ["r²SCAN and HSE06 on the channel's crystal (8 atoms): 8 s on 16 vCPUs (Intel Xeon).", "melt, quench and vibrations of the glass with PET-MAD, 6 runs (117 atoms): 1,657 to 2,624 s each on 4 vCPUs (AMD EPYC).", "r²SCAN relaxation of the glass in the DFT code, 6 runs (117 atoms): 136 to 1,255 s each on 16 vCPUs (AMD EPYC, Intel Xeon).", "levels of the glass in the DFT code, once with HSE06 and twice with dielectric-dependent PBE0, 6 runs (117 atoms): 314 to 1,320 s each on 16 vCPUs (AMD EPYC, Intel Xeon).", "melt and quench of the insulator on the channel with PET-MAD, 10 runs (288 atoms): 622 to 1,506 s each on 16 vCPUs (AMD EPYC, Intel Xeon).", "r²SCAN relaxation of the stack in the DFT code, 10 runs (384 atoms): 258 to 739 s each on 16 vCPUs (AMD EPYC, Intel Xeon)."]}